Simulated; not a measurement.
{"title": "Y dissolved in HfC", "series": ["Guests in HfC, on the Hf site", "Y in conducting carbides, on a metal's site"], "method": "Plane-wave PAW DFT in our DFT code, in a neutral periodic cell of the ideal crystal, of fixed size, at 0 K, with no zero-point energy or spin–orbit coupling. The learned potentials PET-MAD-S 1.6 and PET-OMat-S 1.0 proposed starting structures, and give none of the values. r²SCAN relaxed them with quicker settings: a 2×2×2 k-mesh, a smearing of 0.2 eV, coarser grids, larger cores for a host's late metals, and plane waves that fade out around 390 eV. r²SCAN's energies are single points at those structures, on a 5×5×5 mesh (interpolated from a coarser one) with that cutoff at 390 eV and a search for lower electronic and magnetic states, and are extrapolated from a smearing of 0.1 eV to none. PBEsol, RPBE and optB86b-vdW gave single points on the coarse mesh, with spin only where r²SCAN has moments and with those structures stretched to each one's own lattice, and take r²SCAN's correction for the mesh.", "definitions": "A solution energy is that of putting one guest atom in the crystal, and is positive where that costs energy. The guest comes from hexagonal close-packed Y. A removed host atom goes to a reservoir at either of two limits. Each is where the host meets that pure element (hexagonal close-packed Hf; diamond) or, if that comes first, where the other element's vacancies cost nothing. Each method has its own limits, which are named as in r²SCAN. These are outer bounds, which ignore antisites, the host's other compounds and any that the guest would form. A relaxation volume is by how much the defect would swell a free crystal, from the cell's pressure. The strain energy is roughly what that swelling would take off the solution energy, and hasn't been taken off. A route's highest saddle includes the making of any vacancy, and so is its activation energy in equilibrium, along its easiest direction. Routes and sites that aren't listed aren't compared, and may be lower.", "known_errors": "These solution energies haven't been checked against measurements. In compounds, activation energies were on average 51% off the measured ones, and 9 of 10 were too high. That misses our mark for the values. In tests, a final mesh 1.6 times as dense moved 9 solution energies by 0.03 eV on average (0.9% of their size, and 0.06 eV at most). Cells of twice the size moved 15 solution energies by 0.05 eV on average (1.4% of their size, and 0.19 eV at most). VASP in our DFT code's place moved 9 solution energies by 0.01 eV on average (0.3% of their size, and 0.03 eV at most).", "doubts": ["Some of these results are doubtful; see the notes after them."], "host": {"name": "HfC", "structure": "rock salt", "space_group": "Fm-3m (225)", "r²SCAN lattice constants, Å": [4.641, 4.641, 4.641], "r²SCAN bulk modulus, GPa": 245, "supercell": "128 sites, at least 13.13 Å from their images", "formation energy, eV per atom": {"r²SCAN": -1.14, "PBEsol": -1.0, "RPBE": -0.97, "optB86b-vdW": -1.05}, "r²SCAN mean Bader charges, e": {"Hf": 2.07, "C": -2.07}, "r²SCAN chemical potentials, in eV from the pure elements'": {"Hf-rich (where C vacancies cost nothing)": {"Hf": -0.84, "C": -1.44}, "C-rich": {"Hf": -2.28, "C": 0.0}}}, "sites": {"on the Hf site": {"solution energy, eV": {"against pure Hf": {"r²SCAN": 2.16, "PBEsol": 2.14, "RPBE": 2.02, "optB86b-vdW": 2.0}, "Hf-rich (where C vacancies cost nothing)": {"r²SCAN": 1.33, "PBEsol": 1.34, "RPBE": 1.19, "optB86b-vdW": 1.32}, "C-rich": {"r²SCAN": -0.12, "PBEsol": 0.13, "RPBE": 0.07, "optB86b-vdW": -0.1}}, "agreement": "r²SCAN, PBEsol, RPBE and optB86b-vdW put its value against pure Hf from 2.00 to 2.16 eV, a spread of 7% of r²SCAN's value.", "in r²SCAN": {"guest's nearest atoms' distances, Å": {"C": [2.4, 2.4, 2.4, 2.4, 2.4, 2.4]}, "guest's Bader charge, e": 1.76, "guest's Bader volume, Å³": 11.8, "guest's moment, μB": 0.0, "relaxation volume, Å³": 6.0, "those distances in the perfect crystal, Å": {"C": [2.32, 2.32, 2.32, 2.32, 2.32, 2.32]}, "guest's distance from the site, Å": 0.0, "largest move of a host atom, Å": 0.08, "strain energy of the fixed cell, eV": 0.02, "atoms around the guest (x y z from it, Å)": "C 0.00 0.00 2.40; C 2.40 0.00 0.00; C -2.40 0.00 0.00; C 0.00 -2.40 0.00; C 0.00 0.00 -2.40; C 0.00 2.40 0.00; Hf 2.33 -2.33 0.00; Hf 0.00 2.33 -2.33; Hf 2.33 0.00 -2.33; Hf 0.00 -2.33 2.33; Hf -2.33 0.00 2.33; Hf -2.33 2.33 0.00; Hf 2.33 2.33 0.00; Hf 0.00 2.33 2.33; Hf 2.33 0.00 2.33; Hf -2.33 0.00 -2.33; Hf -2.33 -2.33 0.00; Hf 0.00 -2.33 -2.33"}}}, "compared": {"Hf-rich (where C vacancies cost nothing)": {"each route's highest saddle over the guest on its lowest site, eV": {"by Hf vacancies": {"r²SCAN": 12.74, "PBEsol": 12.59, "RPBE": 11.6, "optB86b-vdW": 12.67}}}, "C-rich": {"each route's highest saddle over the guest on its lowest site, eV": {"by Hf vacancies": {"r²SCAN": 11.3, "PBEsol": 11.37, "RPBE": 10.48, "optB86b-vdW": 11.26}}}}, "notes_on_the_results": {"doubts": ["The route by Hf vacancies has doubts, which its own record lists."]}, "run_times": ["r²SCAN relaxation of the perfect supercell, in our DFT code (128 atoms): 133 s on 16 vCPUs (AMD EPYC).", "r²SCAN single points at the full cutoff, on the fine mesh with a search for lower electronic states, and on the coarse mesh, in our DFT code (128 atoms): 695 s on 32 vCPUs (AMD EPYC).", "single points in PBEsol, RPBE, optB86b-vdW, in our DFT code (128 atoms): 339 s on 8 vCPUs (AMD EPYC).", "relaxations of a reference crystal or molecule in each functional, in our DFT code, 8 runs (2 to 8 atoms): 4 to 22 s each on 8 vCPUs (AMD EPYC, Intel Xeon).", "a search for single sites' forms with the learned potential PET-OMat-S 1.0, which only proposes structures (128 atoms): 51 s on 4 vCPUs (Intel Xeon).", "r²SCAN relaxations of one site, in our DFT code (128 atoms): 144 s on 8 vCPUs (AMD EPYC 9755).", "r²SCAN single points at the full cutoff, on the fine mesh with a search for lower electronic states, and on the coarse mesh, in our DFT code (128 atoms): 42 s on one H100.", "single points in PBEsol, RPBE, optB86b-vdW, in our DFT code (128 atoms): 12 s on one H100."]}